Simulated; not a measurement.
{"formula": "Sr3Lu4O9", "space_group": "R3", "property": "piezoelectric response", "method": {"name": "r²SCAN, from the Berry phases and stresses of strained cells, the Born charges and the vibrations at Γ, at 0 K", "program": "dft", "known_error": "In our tests of r²SCAN on three crystals like wurtzite, d₃₃ was 2 to 20% from the measured one, and a soft crystal's coefficients, or those whose electrons' and atoms' parts largely cancel, can be much further off."}, "notes": ["The coefficients are the independent ones of one domain, in Voigt's notation, with x along a and y in the plane of a and b. e is for a held strain, and d for a free crystal.", "The remaining notes are on the crystal's structure and ground state.", "The gap in r²SCAN is typically 20 to 30% too narrow, by our tests."], "caution": "Some of these results are doubtful; see the notes after them.", "values": {"largest_longitudinal_e_C_per_m2": 0.78, "largest_longitudinal_d_pC_per_N": 3.5, "largest_shear_d_pC_per_N": 4.3, "size_of_hydrostatic_d_pC_per_N": 2.2, "largest_longitudinal_g_mV_m_per_N": 18.8, "largest_thickness_coupling_k2_percent": 1.3, "largest_shear_thickness_coupling_k2_percent": 0.9, "largest_clamped_film_e31f_C_per_m2": 0.31, "largest_harvesting_figure_GPa": 0.8, "e_C_per_m2": {"e11": -0.2, "e14": 0.03, "e15": 0.03, "e22": 0.03, "e31": -0.02, "e33": -0.78}, "d_pC_per_N": {"d11": -1.7, "d14": 0.7, "d15": 0.3, "d22": 0.3, "d31": 0.6, "d33": -3.5}, "elastic_constants_GPa": {"C11": 221, "C12": 103, "C13": 63.1, "C33": 245, "C44": 43.9, "C14": 0.7, "C15": -4.3}}, "structure": {"cell": {"a": 5.862, "c": 24.71}, "sites": [["Sr", "3a", 0, 0, 0], ["Sr", "3a", 0, 0, 0.1704], ["Sr", "3a", 0, 0, 0.568], ["Lu", "3a", 0, 0, 0.3047], ["Lu", "3a", 0, 0, 0.4296], ["Lu", "3a", 0, 0, 0.743], ["Lu", "3a", 0, 0, 0.8685], ["O", "9b", 0.0218, 0.6133, 0.0351], ["O", "9b", 0.0821, 0.3449, 0.4775], ["O", "9b", 0.0875, 0.7491, 0.9188]], "relaxed_in": "r²SCAN", "starting_structure": "a guess, made by putting other elements into another crystal's structure, and relaxing or resizing it with learned potentials"}, "ground_state": {"method": "r²SCAN", "program": "dft", "energy_above_hull_meV_per_atom": 53, "magnetic_order": "none"}, "notes_on_the_results": {"notes": ["The longitudinal e is largest in size along c, at −0.78 C/m². Of that, −0.01 comes from the electrons with the atoms held, and −0.77 from the atoms' shifts, to which the vibration at 76 cm⁻¹ (78% Sr and 17% Lu, by kinetic energy) gives −0.49.", "A plate's most nearly longitudinal thickness vibration has a coupling k² of up to 1.3%, with the plate's normal along c. Along it, the static permittivity with the cell held is 20.7, and the stiffness against stretching is 245 GPa. A shear thickness vibration's k² is up to 0.9%, with the normal along (x, y, z) = (0.33, 0.63, 0.70). Its motion is along (x, y, z) = (−0.34, −0.64, 0.69), with an e of 0.33 C/m² in size and a stiffness at zero field of 84.8 GPa. The static permittivity along that normal is 17.2.", "In a film that its substrate holds in the plane, the transverse coefficient e₃₁,f, which is the charge on its faces for a stretch in the plane, is up to 0.31 C/m² in size, with the film's normal along (x, y, z) = (0.45, 0.88, 0.18). With that normal, e₃₁,f is −0.31 C/m² for a stretch along (x, y, z) = (0.85, −0.48, 0.22), against −0.18 for one across that. Of the −0.31, +0.22 comes from the electrons with the atoms held, and −0.53 from the atoms' shifts, to which the vibration at 326 cm⁻¹ (92% O, by kinetic energy) gives −0.32. The harvesting figure e₃₁,f²/ε is up to 0.8 GPa, with the normal along (x, y, z) = (0.45, 0.88, 0.13), where the film's relative permittivity is 13.9.", "In size, the largest longitudinal d is 3.5 pC/N, along c. The largest voltage coefficient g of a plate with electrodes on its faces, which is d over the free crystal's permittivity, both along its normal, is 18.8 mV m/N, along c. The largest shear coefficient of any cut is 4.3 pC/N in size, with the field along (x, y, z) = (−0.64, 0.00, 0.77), and the shear in a plane that contains the field. The hydrostatic coefficient, which is the polarisation that an equal pressure on all sides gives, is 2.2 pC/N in size. For a field along the polar axis, in whichever sense gives the larger result, the least of the three principal strain coefficients is −0.6 pC/N. That is no further from zero than its error of 0.8 pC/N, so its sign isn't settled."]}, "run_times": {"this_property": ["r²SCAN DFPT Γ-point phonons, permittivity and Born charges with their ground state (16 atoms, 49 k-points, further k-points of its own for the field's response): 47 s on 16 vCPUs (AMD EPYC).", "r²SCAN single point with Berry-phase polarisation (16 atoms, 5×5×5 k-mesh): 66 s on 4 vCPUs (AMD EPYC).", "r²SCAN single point with Berry-phase polarisation, 4 runs (16 atoms, 5×5×5 k-mesh): 60 to 67 s each on 16 vCPUs (AMD EPYC), summing to 4.2 min.", "Together these used 83 vCPU-minutes."]}}